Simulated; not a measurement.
{"formula": "RbTbSe2", "space_group": "R-3m", "property": "relaxed structure and ground state", "method": {"name": "B3LYP", "program": "our DFT code", "in_general": "The crystal is relaxed with density functional theory in our DFT code, a plane-wave PAW code, using B3LYP, a hybrid functional that was fitted to molecules, with a fifth of exact exchange, with spin. DFT starts from a learned potential's guess (PET-MAD or PET-OMat) where that lies near the starting structure, and from the starting structure too where the guess goes far. A few collinear magnetic orders are tried wherever a moment survives, and the relaxation keeps the starting symmetry unless such an order lowers it. All this is at 0 K, for perfectly ordered crystals, without zero-point energy, spin–orbit coupling, a Hubbard U or long-range dispersion forces. Here r²SCAN relaxes each crystal first and searches its magnetic orders. B3LYP then relaxes it again on a coarser k-mesh, and its energy is corrected to the usual mesh by the change that r²SCAN shows between the two. In HSE06, where we tested it, that leaves an error of about 2 meV per atom in an insulator, and up to 20 in a metal. Where both functionals give a crystal no moments and a gap of over 0.15 eV, and r²SCAN shows that the coarser mesh displaces its structure, that is corrected in the same way.", "caveats": ["Holding 4f in the core can leave false steps in formation energy against La and Lu, which keep it in the valence. We haven't measured them in B3LYP. A frozen 4f shell overstates the lanthanides' contraction. In our r²SCAN tests against measured cells, insulators' volumes were typically 2% too large with Pr or Nd and 1 to 2% too small with Dy to Tm, against 0.5% too large with Y, La or Lu.", "Our PAW files hold the 4f electrons of Tb in the core, as those of a trivalent ion, so its 4f moments and levels are left out unless a method treats that shell by name."]}, "notes": ["Tb is calculated as trivalent, with its 4f electrons held in the core, so their moment and levels are left out. Its PAW file is pslibrary's, regenerated by Quantum ESPRESSO 7.5's atomic code with an added f projector that was set by agreement with VASP.", "Holding 4f in the core can leave false steps in formation energy against La and Lu, which keep it in the valence. We haven't measured them in B3LYP. A frozen 4f shell overstates the lanthanides' contraction. In our r²SCAN tests against measured cells, insulators' volumes were typically 2% too large with Pr or Nd and 1 to 2% too small with Dy to Tm, against 0.5% too large with Y, La or Lu."], "values": {"volume_Å3_per_atom": 32.29, "density_g_per_cm3": 5.17, "formation_energy_eV_per_atom": -2.017, "band_gap_eV": 3.25, "least_direct_gap_eV": 3.98, "magnetic_order_without_4f_moments": "none"}, "structure": {"cell": {"a": 4.307, "c": 24.125}, "sites": [["Rb", "3a", 0, 0, 0], ["Tb", "3b", 0, 0, 0.5], ["Se", "6c", 0, 0, 0.2316]], "relaxed_in": "B3LYP", "starting_structure": "a measured one from the Crystallography Open Database", "before_relaxation": {"space_group": "R-3m", "cell": {"a": 4.22, "c": 23.631}, "sites": [["Rb", "3a", 0, 0, 0], ["Tb", "3b", 0, 0, 0.5], ["Se", "6c", 0, 0, 0.2327]]}}, "measured": ["Measured at 153 K: a = 4.220 Å and c = 23.631 Å (Deng et al., Inorganic Chemistry, 2002; COD 4318775). The relaxed volume is 6.3% larger. In the measured cell, the relaxed fractional coordinates put every atom within 0.03 Å of its measured place."], "notes_on_the_results": {"notes": ["Relaxed RbTbSe₂: space group R-3m, 4 atoms in the primitive cell, 32.29 Å³ per atom, 5.17 g/cm³", "Neighbours: Rb has 6 Se at 3.49 Å [RbSe₆ octahedron, angles 76 to 104°]. Tb has 6 Se at 2.94 Å [TbSe₆ octahedron, angles 86 to 94°]. Se has 3 Tb at 2.94 Å and 3 Rb at 3.49 Å.", "Formation energy: −2.017 eV per atom, from bcc Rb (space group Im-3m), hcp Tb (space group P6_3/mmc, with weak ferromagnetic 5d moments in B3LYP) and trigonal Se (space group P3_121).", "Magnetism: no moments. Tb's 4f moment is left out, since its 4f electrons are held in the core.", "r²SCAN had relaxed the crystal to 30.86 Å³ per atom.", "Band gap (B3LYP): 3.25 eV, indirect, from Γ to the zone-boundary point k = (0, 0.5, 1). The least direct gap is 3.98 eV, at a point near k = (0.33, 0, 1.42). On this structure r²SCAN's gap is 2.39 eV, and its least direct gap is 3.07 eV. Here k is in the reciprocal axes of the conventional cell."]}, "run_times": {"this_calculation": ["Our DFT code, r²SCAN single point, 4 runs (4 atoms): from 5 s (49 k-points) to 7 s (338 k-points) on 4 vCPUs (AMD EPYC), summing to 26 s.", "Our DFT code, r²SCAN relaxation (4 atoms, 100 k-points, 5 steps): 10 s on 4 vCPUs (AMD EPYC).", "Our DFT code, B3LYP relaxation (4 atoms, 49 k-points, 5 steps): 1.9 min on 16 vCPUs (Intel Xeon).", "Our DFT code, r²SCAN single point with band energies, 2 runs (4 atoms, 81 k-points): 4 s (bands at 19 k-points) and 6 s (bands at 51 k-points) on 4 vCPUs (AMD EPYC).", "Our DFT code, B3LYP single point with band energies (4 atoms, 81 k-points, bands at 2 k-points): 41 s on 16 vCPUs (Intel Xeon).", "Together these used 44 vCPU-minutes."]}}